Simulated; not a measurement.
{"formula": "PaIrSi2", "space_group": "Cmcm", "property": "relaxed structure and formation energy", "method": {"name": "r²SCAN", "program": "dft", "known_error": "On compounds of Pa to Cm in our tests, with or without rVV10, it missed over 50 measured formation enthalpies by 0.07 to 0.08 eV per atom and 147 volumes by 2.2% on average. Its competing phases and elements may have used any of our builds. Put on one zero, their energies agreed within 0.13 meV per atom in nine of ten, but about one magnetic run in fifty ended in another state."}, "notes": ["A learned potential took the relaxation's first steps, and DFT finished it. No distortion of lower symmetry was looked for, except any that an order of spins or orbitals brings, so the crystal may be unstable against one.", "The values with spin–orbit coupling rest on a further run, with no atom moved. All the others leave it out. With Pa to Cm we haven't tested the coupling's effect on the formation energy against measurement, and it can differ much between functionals and between programs.", "The hull is built from a list of measured and predicted phases of these elements, in the same method. Most of those were relaxed by a learned potential and then loosely by DFT, which in a few left the potential's cell as it was.", "In our tests the cohesive energies of 22 transition metals missed by 0.4 eV per atom on average, and a compound carries its elements' errors in proportion.", "In our tests the cohesive energies of Th to Cm missed by up to 1 eV per atom.", "The states at the Fermi level are averaged over about 0.1 eV.", "A label such as Si1 counts that element's sites, in the structure's order.", "Our list of phases has no other structure of this formula, so none was compared.", "Few compounds of Pa have been made, so a missing competing phase is likelier than usual.", "Protactinium has no stable isotope, so this crystal is radioactive.", "DFT can miss strong correlation in the 5f bands of protactinium, so the real states at the Fermi level may be quite different."], "structure": {"cell": {"a": 4.097, "b": 16.584, "c": 4.16}, "sites": [["Pa", "4c", 0, 0.1038, 0.25], ["Ir", "4c", 0, 0.325, 0.25], ["Si", "4c", 0, 0.4663, 0.25], ["Si", "4c", 0, 0.7496, 0.25]], "relaxed_in": "r²SCAN", "before_relaxation": {"source": "a calculated one from the Open Quantum Materials Database", "space_group": "Cmcm", "cell": {"a": 4.096, "b": 16.67, "c": 4.178}, "sites": [["Pa", "4c", 0, 0.1034, 0.25], ["Ir", "4c", 0, 0.3254, 0.25], ["Si", "4c", 0, 0.4667, 0.25], ["Si", "4c", 0, 0.7492, 0.25]]}}, "values": {"formation_energy_eV_per_atom": -0.899, "energy_above_hull_meV_per_atom": 0, "cohesive_energy_eV_per_atom": 6.61, "band_gap_eV": 0.0, "states_at_fermi_level_per_eV_per_atom": 0.68, "unenhanced_sommerfeld_coefficient_mJ_per_K2_per_mol_of_atoms": 1.6, "density_g_per_cm3": 11.27, "volume_Å3_per_atom": 17.66, "magnetic_order": "none", "formation_energy_with_spin_orbit_eV_per_atom": -0.92, "band_gap_with_spin_orbit_eV": 0.0, "states_at_fermi_level_with_spin_orbit_per_eV_per_atom": 0.69, "dimensions_of_bonding": 3, "is_polar": false, "nearest_neighbours_Å": {"Ir–Si": 2.34, "Pa–Si": 3.07}, "neighbours": {"Pa": "10 Si at 3.07 to 3.20 Å and 4 Ir at 3.15 Å", "Ir": "5 Si (1 at 2.34, 2 at 2.40 and 2 at 2.42 Å) and 4 Pa at 3.15 Å", "Si1": "1 Ir at 2.34 Å, 2 Si at 2.36 Å and 6 Pa (2 at 3.07 and 4 at 3.14 Å)", "Si2": "4 Ir (2 at 2.40 and 2 at 2.42 Å), 4 Si at 2.92 Å and 4 Pa (2 at 3.17 and 2 at 3.20 Å)"}, "shortest_distances_of_other_pairs_Å": {"Ir–Ir": 3.83}, "lowest_mixture_of_other_formulas": [{"formula": "Pa2Ir3Si5", "space_group": "Ibam", "share_of_atoms": 0.625, "formation_energy_eV_per_atom": -0.925, "structure_is_from": "OQMD"}, {"formula": "Pa2IrSi3", "space_group": "Fmmm", "share_of_atoms": 0.375, "formation_energy_eV_per_atom": -0.813, "structure_is_from": "OQMD"}], "energy_above_that_mixture_meV_per_atom": -15}, "notes_on_the_results": {"notes": ["The formation energy is relative to tetragonal Pa, fcc Ir and diamond Si.", "The relaxed crystal is itself among the listed phases, one from OQMD.", "No lower state came from starting with parallel or opposed spins."]}, "run_times": {"relaxation_and_ground_state": ["The learned potential PET-MAD, first guess at the structure, which DFT may not use (8 atoms): 13 s on 4 vCPUs (AMD EPYC).", "r²SCAN single point, 8 runs (8 atoms): from 11 s (280 k-points, light settings) to 22 s (576 k-points) on 4 vCPUs, summing to 2.2 min.", "r²SCAN single point, 4 runs (16 atoms, 144 k-points, spin-polarised, light settings): 14 to 56 s each on 16 vCPUs (Intel Xeon), summing to 2.1 min.", "r²SCAN relaxation, 2 runs (8 atoms): 10 s (270 k-points, 6 steps) and 14 s (576 k-points, 4 steps) on 16 vCPUs (Intel Xeon).", "r²SCAN single point with band energies (8 atoms, 320 k-points, bands at 281 k-points): 9 s on 16 vCPUs (Intel Xeon).", "r²SCAN single point with density of states (8 atoms, 189 k-points, 1,512-point k-mesh for the density of states): 10 s on 16 vCPUs (Intel Xeon).", "r²SCAN+SOC single point with density of states (8 atoms, 189 k-points, 1,512-point k-mesh for the density of states): 21 s on 16 vCPUs (Intel Xeon).", "Together these used 60 vCPU-minutes."]}}